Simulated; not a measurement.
{"formula": "LaIn2Ga", "space_group": "P4/mmm", "property": "Bader charges", "method": {"name": "r²SCAN, with Bader's analysis of the density", "program": "our DFT code", "known_error": "In our tests on over 100 crystals, our DFT code's and VASP's mean charges of an element differed by 0.01 e in the median, and by about 0.3 e at most, in perchlorates, where our DFT code's match a calculation with all the electrons."}, "notes": ["A Bader charge is not an oxidation state: in a salt it's usually smaller, and in an alloy it also counts how the atoms share the space.", "Our own script averages the atoms' charges, and gives any maximum of the density on a bond between two like atoms of a non-metal or metalloid to those atoms.", "Electrons between the atoms, as in an electride, count as an atom's unless the density has a maximum there."], "structure": {"cell": {"a": 4.598, "c": 4.809}, "sites": [["La", "1a", 0, 0, 0], ["In", "2e", 0, 0.5, 0.5], ["Ga", "1c", 0.5, 0.5, 0]], "relaxed_in": "r²SCAN", "starting_structure": "a calculated one from the Alexandria database"}, "values": {"mean_charges_e": {"La": 1.23, "In": -0.34, "Ga": -0.56}, "mean_basin_volumes_Å3": {"La": 23.2, "In": 26.8, "Ga": 24.8}}, "ground_state": {"method": "r²SCAN", "program": "our DFT code", "energy_above_hull_meV_per_atom": 92, "magnetic_order": "none"}, "run_times": {"this_property": ["Our DFT code, r²SCAN single point with Bader charges (4 atoms, 2,000 k-points): 22 s on 4 vCPUs (AMD EPYC)."]}}